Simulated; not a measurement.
{"formula": "CrZnAl2", "space_group": "I-4m2", "property": "orbital make-up of the electronic states", "method": {"name": "r²SCAN, with Löwdin's projections of the states", "program": "our DFT code", "known_error": "In our tests on 61 crystals, our DFT code and VASP agreed within 0.05 eV on a centre and 1 point on a share nine times in ten, but another choice of orbitals often changes a share by 10 to 60% of itself, and typically moves a centre by 0.1 eV, or by 0.3 for an early metal's d and 0.7 for a metal's p."}, "notes": ["Our DFT code projects the states on free atoms' orbitals, made orthogonal by Löwdin's method, and our own script averages over energy, so counts and shares are approximate.", "A shell's centre is the mean energy of the middle 80% of its filled states, over all its element's atoms, and its marks are the means around their 10% and 90% points. Its count includes its share of the bonds, so a formally empty shell has one too.", "In our tests against measurement (in arXiv:1505.05245 and arXiv:2007.11150), r²SCAN put the d states of Zn and Cd 1.6 to 3.2 eV too high.", "Energies are from the Fermi level, and states are counted down to −17 eV. A shell may have gaps between its marks, so its centre is a mean and needn't be a level. Weight in a distant band can pull a mark far out, and the centre too.", "Densities of states are of both spins, and are converged to about 5%, except beside narrow peaks and in dips. Those at the Fermi level are averaged over about 0.1 eV, so beside a steep edge they take in its tail.", "The rest of the states lies in shells that aren't named, such as most elements' outer s, or in no orbital, as between the atoms. Most metals' empty p shells aren't projected on, so their neighbours' counts and shares take in part of that weight.", "The remaining notes are on the crystal's structure and ground state.", "r²SCAN puts the magnetic metals Cr, Fe and Co too low in energy beside many of their compounds, so one that has been made can seem unstable, most of all where that element is among its competing phases.", "r²SCAN can give a metal moments that are too large, or that the real one lacks, and can choose the wrong order."], "values": {"filled_shells": {"Cr 3d": {"electrons_per_atom": 5.3, "centre_eV": -1.74, "lower_mark_eV": -4.1, "upper_mark_eV": -0.5}, "Zn 3d": {"electrons_per_atom": 9.9, "centre_eV": -7.62, "lower_mark_eV": -7.9, "upper_mark_eV": -7.2}, "Al 3p": {"electrons_per_atom": 2.6, "centre_eV": -3.8, "lower_mark_eV": -8.1, "upper_mark_eV": -0.7}}, "states_at_the_fermi_level_per_eV_per_atom": 0.4, "mean_states_per_eV_per_atom_in_ranges_from_the_fermi_level": {"−1.5 to 0 eV": 0.66, "−0.3 to 0 eV": 0.45, "0 to 0.3 eV": 0.37, "0 to 1.5 eV": 0.27}, "shares_at_the_fermi_level_percent": {"Cr 3d": 49, "Al 3p": 32, "Zn 3d": 1, "the rest": 18}, "states_at_the_fermi_level_per_eV_per_atom_of_its_element": {"Cr 3d": 0.78, "Zn 3d": 0.018, "Al 3p": 0.26}}, "structure": {"cell": {"a": 3.789, "c": 8.1}, "sites": [["Cr", "2a", 0, 0, 0], ["Zn", "2c", 0, 0.5, 0.25], ["Al", "2b", 0, 0, 0.5], ["Al", "2d", 0, 0.5, 0.75]], "relaxed_in": "r²SCAN", "starting_structure": "a calculated one from the Alexandria database"}, "ground_state": {"method": "r²SCAN", "program": "our DFT code", "energy_above_hull_meV_per_atom": 57, "magnetic_order": "antiferromagnetic"}, "notes_on_the_results": {"notes": ["Within 1.5 eV of the Fermi level the density of states, per eV and atom and averaged over about 0.1 eV, is highest (0.86) at −1.00 eV. It stays above half of that from −2.63 to −0.08 eV, which reaches beyond those 1.5 eV. Within 1.5 eV of the Fermi level it is lowest (0.16) at +1.35 eV."]}, "run_times": {"this_property": ["Our DFT code, r²SCAN single point with density of states (8 atoms, 405 k-points, 2,312-point k-mesh for the density of states, spin-polarised): 19 s on 16 vCPUs (AMD EPYC)."]}}